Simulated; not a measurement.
{"formula": "C2H4K2N2O5", "space_group": "P2_1/c", "property": "point defect", "of": {"defect": "N vacancy", "site": ["N", "4e", 0.2594, 0.5067, 0.5222]}, "method": {"name": "HSE06 supercell at one k-point, with the atoms held where r²SCAN+rVV10 left them after a search in PBEsol, and corrected for its size", "program": "VASP 6.6.1, with our DFT code for the band gap and the permittivities, and pydefect 0.10.1 for the correction", "known_error": "Seven anion vacancies' levels were 0.5 eV from measured ones on average."}, "notes": ["Charges from +3 to −1 were calculated, in a supercell of 120 atoms whose images lie 8.5 Å apart. There, at one mean-value k-point, away from Γ, VASP relaxed 16 defect structures with PBEsol, and then, with r²SCAN+rVV10, the best at each charge that the defect held. A relaxation stops, often at its first step in the second functional, once it is predicted to gain under 4 meV more in the first or 8 meV in the second, and that gain is counted. One that runs out of steps may have up to 50 meV left. The size correction (after Kumagai and Oba) uses a static permittivity of 4.5 to 5.5 by axis. Of two sites it is on the one that is lowest at a charge of +1, by 0.55 eV in PBEsol. Its other charges were started only there, and on another site its levels may differ.", "Only the nearest neighbours are listed, so longer bonds may be left out.", "The remaining notes are on the crystal's structure and ground state.", "The gap in r²SCAN+rVV10 is typically 20 to 30% too narrow, by our tests."], "caution": "Some of these results are doubtful; see the notes after them.", "structure": {"cell": {"a": 7.73, "b": 13.367, "c": 7.045, "beta": 109.96}, "sites": [["K", "4e", 0.1192, 0.0286, 0.3225], ["K", "4e", 0.1868, 0.7376, 0.22], ["C", "4e", 0.1841, 0.1896, 0.7397], ["C", "4e", 0.3493, 0.1236, 0.8556], ["O", "4e", 0.0381, 0.1482, 0.6319], ["O", "4e", 0.1916, 0.595, 0.5137], ["O", "4e", 0.2086, 0.2176, 0.2639], ["O", "4e", 0.2665, 0.5366, 0.2054], ["O", "4e", 0.4444, 0.6596, 0.0305], ["N", "4e", 0.2594, 0.5067, 0.5222], ["N", "4e", 0.2959, 0.0199, 0.8635], ["H", "4e", 0.4089, 0.1508, 1.0101], ["H", "4e", 0.4176, 0.6055, 0.1094], ["H", "4e", 0.4524, 0.1261, 0.7814], ["H", "4e", 0.4279, 0.1806, 0.3941]], "relaxed_in": "r²SCAN+rVV10", "starting_structure": "a measured one from the Crystallography Open Database"}, "values": {"host_band_gap_eV": 4.5, "stable_charges": [1, 0, -1], "transition_levels": [{"charges": "+1/0", "above_valence_band_eV": 1.62, "below_conduction_band_eV": 2.88}, {"charges": "0/-1", "above_valence_band_eV": 3.97, "below_conduction_band_eV": 0.53}]}, "ground_state": {"method": "r²SCAN+rVV10", "program": "our DFT code", "energy_above_hull_meV_per_atom": 331, "magnetic_order": "none"}, "notes_on_the_results": {"notes": ["VASP then ran HSE06 on three of the defect's structures and on the perfect cell, with the atoms held. Those are the states that were stable in r²SCAN or might become so, and the hybrid hasn't tested any other charge. The valence-band top is the perfect cell's highest level, moved by r²SCAN's step from its k-point to the true top, and the gap of 4.5 eV is HSE06's by our DFT code.", "As the Fermi level rises through the gap, the defect's charge goes from +1 to 0, then −1. (+1/0) lies 1.62 eV above the valence-band top and 2.88 eV below the conduction-band bottom. (0/−1) lies 3.97 eV above the valence-band top and 0.53 eV below the conduction-band bottom.", "Counting from the valence-band top, the study from r²SCAN+rVV10's energies, in the same gap, has (+1/0) at 1.61 eV; (0/−1) at 3.82 eV.", "At a charge of +1, one O atom nearby moves 1.2 Å, into the empty site, and then has 1 N at 1.24 Å. At a charge of 0, with one unpaired electron and 72% of the atoms' spin on one N and one O, its nearest O (at first 1.29 Å away) moves about 0.75 Å inwards, and its nearest N (at first 1.29 Å away) moves about 0.25 Å inwards, and one N and one O have formed a bond of 1.31 Å. At a charge of −1, its nearest O (at first 1.29 Å away) moves about 0.55 Å inwards, and its nearest N (at first 1.29 Å away) moves about 0.15 Å inwards, and one N and one O have formed a bond of 1.42 Å.", "At a charge of +1, HSE06 leaves a force of 1.2 eV/Å, net of any in the perfect cell, on an atom, so that state might gain up to some tenths of an eV by relaxing.", "In the study in r²SCAN, the last electron at a charge of −1 is bound hardly more deeply, if at all, than one that traps itself in the perfect crystal, which gains 1.20 eV with its self-interaction avoided. So it may belong or pass to the host, and that charge may not be stable. HSE06 often makes so wide a gap too narrow, by a few tenths of an eV or, in the widest, by over 2 eV, so levels may lie further from one edge or both than is given, and one just inside the true gap may be missed."]}, "run_times": {"this_property": ["Our DFT code, r²SCAN single point, 2 runs (60 atoms): 10 s (20 k-points) and 21 s (60 k-points) on 16 vCPUs (AMD EPYC).", "Our DFT code, r²SCAN single point with band energies, 3 runs (60 atoms): from 14 s (32 k-points, bands at 4 k-points) to 28 s (20 k-points, bands at 81 k-points) on 16 vCPUs (AMD EPYC), summing to 67 s.", "Our DFT code, HSE06 single point with band energies (60 atoms, 10 k-points, bands at 2 k-points): 2.9 min on 32 vCPUs (AMD EPYC).", "Our DFT code, r²SCAN DFPT Γ-point phonons, permittivity and Born charges with their ground state (60 atoms, 20 k-points, further k-points of its own for the field's response): 3.7 min on 16 vCPUs (AMD EPYC).", "pydefect, finite-size charge corrections, 17 runs: 2 to 5 s each on 4 vCPUs (AMD EPYC), summing to 47 s.", "Its runs, timed or not, include those on the perfect crystal, and the semilocal search for the defect's structures."]}}